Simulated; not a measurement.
{"step": "CH3N(CH2)CH2CH2N(CH3)CH3* → CH3N(CH)CH2CH2N(CH3)CH3* + H*", "face": "CoAl(110)", "about": "Part of a network of reactions for the thermal atomic layer deposition of CoAl on itself. The slab was cut from the crystal at rev-vdW-DF2's lattice (a = 2.839 Å), and is 6.2 Å thick, with its lowest 50% of atoms held and Al and Co outermost. It's the face that NiAl and RhAl have lowest in rev-vdW-DF2, and its surface energy is 5% above that of CoAl's own lowest, (210), at the middle of the film's range of chemical potentials. In rev-vdW-DF2's tests of this slab with Cl, CO and an adatom, a finer k-mesh than the energies' moved an energy of adsorption by up to 0.02 eV (0.8%), a wider cell (where the site was the same) by 0.006 eV (0.3%), and more held layers by 0.04 eV (1.9%), where the percentages are of those energies' mean size. The clean slab has no moment in rev-vdW-DF2, but r²SCAN+rVV10 has a magnetic state that is 41 meV an atom lower, which isn't used.", "method": "Plane-wave PAW DFT in our DFT code. rev-vdW-DF2 made the structures and vibrations, from starts that learned potentials proposed, and r²SCAN+rVV10, optB88-vdW and RPBE are single points on those structures. optB88-vdW is close kin to rev-vdW-DF2, so their agreement shows little, and RPBE has no dispersion, so it binds large fragments too weakly. A star marks what is adsorbed. Each fragment is alone in its cell on a clean face, where a film that grows is crowded and rough. Energies are electronic, with no zero-point energy unless they say so. The slab is Al32Co32, with its lowest 32 atoms held, in a cell of 0.91 nm² by 25 Å, with a dipole correction. Its k-mesh is 2×2 shifted for structures and 3×3 shifted for energies, which are extrapolated from a Gaussian smearing of 0.2 eV. Each energy had a search for lower electronic states. rev-vdW-DF2's also tested for a magnet, and the other methods have spin only where it found one. Wavenumbers are with the slab held still, so by the reduced mass the stretch of a bond to one of its atoms is too low, by up to about half where that atom is much the lighter. Reactants and products are each at their lowest found, and apart, from runs that aren't among those timed here. Atoms count as bonded within 1.22 times the sum of their covalent radii plus 0.1 Å, and hollows of different stacking aren't told apart.", "search": "The learned potential PET-MAD began 18 scans and 40 guesses with the bonds half made, and refined the lowest, which it also tried at 24 other places. Another learned potential climbed from 32 copies of the lowest tops. DFT tried 3 of the lowest paths, and a lower one may exist. Moves between sites and conformers are taken to be faster than the step. One calculator jumped between all these structures, which is the likely cause of any warning on its trajectory's energy.", "known_errors": ["Against 15 barriers of small molecules on Ru, Rh, Ir and NiAl, derived from measurements (three are those of functionals that match molecular beams, one of them RPBE), the mean absolute error was 0.41 eV (46% of the mean size) in rev-vdW-DF2, 0.50 (55%) in r²SCAN+rVV10, 0.35 (39%) in optB88-vdW and 0.16 (18%) in RPBE. On average rev-vdW-DF2 put the 7 from the gas 0.56 eV (77%) too low, the 5 splittings on the surface 0.29 eV (31%) too low and the 3 recombinations 0.28 eV (22%) too high. In rev-vdW-DF2, 29 differences between them of over 0.2 eV (0.87 on average) were 58% off, and 86% had the right sign. So rev-vdW-DF2 missed our pass mark (0.2 eV and 25%, with differences under 50% off and 85% right in sign). RPBE met it. Trends between faces are barely tested. No measured case had a halogen, a precursor or a large ligand, or was on Mo or a silicide.", "A random 162 steps were searched again on PET-MAD alone, about three times as hard and from another seed. In rev-vdW-DF2 its top was over 0.1 eV lower (about 14% of a typical barrier) in 24, and that much higher in 11. Only 10 of the lower ones were converged saddles that lead to the products, and those were at most 0.5 eV lower.", "As a test of the program alone, VASP made r²SCAN+rVV10 single points on the same structures for 1099 steps of smaller fragments without spin. Its barriers differed from our DFT code's by a mean 0.004 eV (0.6% of their mean size), and by at most 0.03."], "outcome": "The top is a saddle that was converged on DFT's forces, with a negative curvature along its mode. DFT relaxations from its two sides gave the structures before and after it. Those could stop at 0.05 eV/Å, so either may be a shelf and no true minimum.", "top_above_the_reactants_eV": {"rev-vdW-DF2": 0.24, "r²SCAN+rVV10": 0.27, "optB88-vdW": 0.28, "RPBE": 0.29, "range": "0.05 eV, 19% of their mean size (0.04 eV without RPBE)"}, "reaction_energy_eV": {"rev-vdW-DF2": -0.47, "r²SCAN+rVV10": -0.5, "optB88-vdW": -0.42, "RPBE": -0.61, "range": "0.19 eV, 38% of their mean size (0.08 eV without RPBE)", "signs": "agree"}, "rates": {"about": "By transition-state theory, at kT/h over the highest in free energy of the top and the two sides, with no tunnelling, diffusion or count of equivalent paths. Where two fragments meet, a constant is per site, and is to be multiplied by both coverages. The adsorbate's atoms vibrate harmonically on a rigid slab, with imaginary modes and those under 50 cm⁻¹ raised to that, which understates the entropy of what is loosely bound.", "°C": [200, 300, 400], "forward": {"rev-vdW-DF2_zero_point_change_to_the_top_eV": -0.12, "rev-vdW-DF2_prefactor_over_the_top_at_300_°C_per_s": "8.5e+12", "log10_rate_constant_per_s": {"rev-vdW-DF2": [11.5, 11.8, 12.0], "r²SCAN+rVV10": [11.3, 11.6, 11.9], "optB88-vdW": [11.1, 11.5, 11.8], "RPBE": [11.0, 11.4, 11.7], "range": [0.5, 0.4, 0.3], "range_without_RPBE": [0.4, 0.3, 0.2]}}, "backward": {"rev-vdW-DF2_zero_point_change_to_the_top_eV": -0.02, "rev-vdW-DF2_prefactor_over_the_top_at_300_°C_per_s": "1.6e+12", "log10_rate_constant_per_s": {"rev-vdW-DF2": [4.7, 6.1, 7.0], "r²SCAN+rVV10": [4.2, 5.6, 6.6], "optB88-vdW": [4.9, 6.2, 7.1], "RPBE": [2.8, 4.4, 5.6], "range": [2.1, 1.8, 1.5], "range_without_RPBE": [0.7, 0.6, 0.5]}}}, "in_rev-vdW-DF2": {"apart": {"CH3N(CH2)CH2CH2N(CH3)CH3*": "C to 1 Al and 2 Co; H to 1 Co; N to 1 Al", "CH3N(CH)CH2CH2N(CH3)CH3*": "C to 1 Al and 2 Co; H to 1 Co", "H*": "H to 2 Co"}, "along_the_path": {"before": {"eV_against_the_top_on_the_structures_mesh": -0.24, "parting_C1–H3_Å": 1.17, "bonded": "C to 1 Al and 2 Co; H to 1 Co (×2); N to 1 Al"}, "top": {"eV_against_the_top_on_the_structures_mesh": 0.0, "parting_C1–H3_Å": 1.64, "bonded": "C to 1 Al and 2 Co; H to 1 Co (×2); N to 1 Al"}, "after": {"eV_against_the_top_on_the_structures_mesh": -0.54, "parting_C1–H3_Å": 2.93, "bonded": "C to 1 Al and 2 Co; H to 2 Co; N to 1 Al; H to 1 Co"}}, "at_the_top": {"bonds_to_the_slab_Å": {"C1–Co(s)": [1.97, 2.04], "C1–Al(s)": [2.36], "H3–Co(s)": [1.5], "N4–Al(s)": [2.08], "H14–Co(s)": [1.83]}, "own_bonds_Å": {"C1–N4": 1.53, "N4–C5": 1.48, "N4–C9": 1.48, "C9–C12": 1.53, "C12–H14": 1.17, "C12–N15": 1.43, "N15–C16": 1.46, "N15–C20": 1.45}, "bader_charge_e": -0.65, "bader_charges_e": {"C1": -0.2, "N4": -1.09, "C5": 0.3, "C9": 0.29, "C12": 0.37, "N15": -0.98, "C16": 0.34, "C20": 0.32}, "work_function_eV": {"clean": 5.0, "with_it": 3.45}, "d_band_centre_of_the_bonded_atoms_when_clean_eV": -0.72, "largest_move_of_a_slab_atom_Å": 0.19, "wavenumbers_cm-1": "750i 54 74 96 113 117 170 194 200 227 239 256 297 320 360 378 442 451 463 496 555 587 729 751 864 898 920 996 1006 1028 1042 1064 1066 1085 1111 1143 1152 1193 1229 1249 1261 1289 1309 1354 1362 1387 1393 1409 1421 1423 1429 1437 1439 1442 1929 2183 2508 2818 2852 2897 2901 2942 2975 2978 2991 2997 3024 3028 3033", "structure_Å": "C1 0.00 0.00 1.44; H2 -0.51 0.54 2.26; H3 -1.27 -1.04 1.44; N4 1.10 -0.85 2.07; C5 0.58 -1.89 2.98; H6 1.40 -2.49 3.39; H7 -0.10 -2.56 2.44; H8 0.02 -1.41 3.81; C9 2.11 -0.04 2.80; H10 1.78 0.13 3.84; H11 2.16 0.94 2.30; C12 3.46 -0.75 2.78; H13 3.37 -1.80 3.10; H14 3.79 -0.82 1.66; N15 4.49 -0.11 3.54; C16 5.66 -0.96 3.72; H17 6.20 -1.13 2.76; H18 6.36 -0.47 4.42; H19 5.37 -1.93 4.13; C20 4.84 1.22 3.11; H21 5.62 1.64 3.75; H22 5.25 1.21 2.05; H23 3.97 1.89 3.11; Al(s) 1.51 -1.19 0.06; Co(s) 0.51 1.12 -0.10; Co(s) -1.01 -0.97 -0.04; Co(s) 3.93 -1.06 -0.15"}}, "run_times": ["a search for a fragment's poses with the learned potential PET-MAD (87 atoms): 647 s on 16 vCPUs (Intel Xeon).", "a search for a step's saddles with the learned potential PET-MAD (87 atoms): 993 s on 16 vCPUs (AMD EPYC).", "rev-vdW-DF2 search for a saddle and its ends in our DFT code, with the learned potential PET-MAD choosing the steps, 2 runs (87 atoms): 361 to 651 s each on 16 vCPUs (AMD EPYC, Intel Xeon).", "rev-vdW-DF2 relaxation of a slab in our DFT code (64 atoms): 17 s on 16 vCPUs (AMD EPYC).", "rev-vdW-DF2 single point on a slab in our DFT code, with a search for lower electronic states, 3 runs (64 to 87 atoms): 11 to 306 s each on 16 vCPUs (AMD EPYC).", "r²SCAN+rVV10 single point on a slab in our DFT code, with a search for lower electronic states, 2 runs (64 to 87 atoms): 66 to 77 s each on 16 vCPUs (AMD EPYC).", "optB88-vdW single point on a slab in our DFT code, with a search for lower electronic states, 2 runs (64 to 87 atoms): 23 to 50 s each on 16 vCPUs (AMD EPYC, Intel Xeon).", "RPBE single point on a slab in our DFT code, with a search for lower electronic states, 2 runs (64 to 87 atoms): 18 to 34 s each on 16 vCPUs (AMD EPYC, Intel Xeon).", "searches for saddles and their ends with a learned potential, and not DFT (87 atoms): 21 s on one shared H100.", "rev-vdW-DF2 force constants of an adsorbate by finite differences in our DFT code, 4 runs (87 atoms): 371 to 871 s each on 16 vCPUs (AMD EPYC, Intel Xeon)."]}